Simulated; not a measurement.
{"formula": "Cu3Al", "space_group": "Pmmn", "property": "dilute substitutional solute", "of": {"solute": "W"}, "method": {"name": "r²SCAN supercell, relaxed in a fixed cell and corrected for its strain", "program": "dft", "known_error": "In pure non-magnetic metals, plain r²SCAN missed 22 measured heats of solution by 0.13 eV on average and up to 0.5, 32 changes of volume by 0.6 Å³ and up to 3.8, with transition metals' the worst, and 18 bindings with a vacancy by 0.07 eV and up to 0.2, and all three heats at saturation were 0.3 to 0.7 eV too high; no compound was checked."}, "notes": ["One atom of W took the place of one of Cu or Al in a supercell of 64 atoms that repeats every 9.8 Å, and the atoms were relaxed in the fixed cell. Each of three unlike sites was calculated.", "An element's sites are numbered in the order in which the structure lists them."], "values": {"replaces": "Cu", "site": ["Cu", "4e", 0.25, 0.0009, 0.6627], "heat_of_solution_from_its_element_eV": 1.81, "chemical_potential_of_the_replaced_atom_for_that_heat_from_its_element_eV": -0.07, "heat_of_solution_at_saturation_eV": 1.81, "change_of_volume_Å3_per_solute_atom": 6.8}, "structure": {"origin_choice": 2, "cell": {"a": 4.189, "b": 5.119, "c": 4.492}, "sites": [["Cu", "2a", 0.25, 0.25, 0.1661], ["Cu", "4e", 0.25, 0.0009, 0.6627], ["Al", "2b", 0.25, 0.75, 0.1632]], "relaxed_in": "r²SCAN", "starting_structure": "a calculated one from the Materials Project"}, "ground_state": {"method": "r²SCAN", "program": "dft", "energy_above_hull_meV_per_atom": 0, "magnetic_order": "none"}, "notes_on_the_results": {"notes": ["Its heat of solution on Cu2 is 1.81 eV, counted from bcc W (space group Im-3m). That is for the growth of the host that favours the solute most, with a chemical potential, counted from the element at 0 K, of −0.07 eV for Cu, in equilibrium with solid Cu₉Al₄ from the Materials Project. The heat would be 1.89 eV on Cu1 and 1.90 eV on Al, in the growth that favours each. So those differences needn't be site preferences. The W prefers the site of Cu2 to that of Al by 0.18 eV where the host is grown poorest in Cu, and the site of Cu2 to that of Al by 0.05 eV where it is poorest in Al. None of the compounds of W that were calculated would form first in that growth, so the heat at saturation is the same. The higher the heat at saturation, the less dissolves.", "With the W on Cu2, relaxing moves the nearest atoms: 8 Cu by 0.04 Å outwards on average; 4 Al by 0.07 Å outwards. The W stays on the site, and as nearest neighbours has 8 Cu at 2.60 to 2.62 Å and 4 Al at 2.65 Å. By the cell's stress and the host's bulk modulus, each atom of W would swell the crystal by 6.8 Å³, or 56% of a mean atom's volume. For the fixed cell's strain, 0.02 eV has been taken off its energy there. The W has next to no moment.", "On Cu1 the W would change the volume by +7.0 Å³, and has 8 Cu at 2.60 to 2.65 Å and 4 Al at 2.62 to 2.66 Å. On Al it would change the volume by +2.3 Å³, and has 12 Cu at 2.57 to 2.61 Å.", "No site between the atoms was calculated. Each cell was relaxed again after the W had been pushed 0.3 Å off its place, so that no symmetry could hold it. That gained no more than 0.02 eV. A lower form may still have been missed. Zero-point motion and the entropy of vibrations are left out."]}, "run_times": {"this_property": ["Choice of a supercell: 3 s on 16 vCPUs (AMD EPYC).", "r²SCAN single point (8 atoms, 1,728 k-points): 33 s on 4 vCPUs (Intel Xeon 6975P-C).", "r²SCAN single point, 8 runs: from 13 s (8 atoms, 1,728 k-points) to 6.0 min (64 atoms, 6×6×6 k-mesh) on 16 vCPUs (AMD EPYC), summing to 22 min.", "r²SCAN relaxation in a fixed cell, 9 runs (64 atoms, 3×3×3 k-mesh): from 64 s (4 steps) to 2.3 min (5 steps) on 16 vCPUs (AMD EPYC), summing to 15 min.", "Together these used 10 vCPU-hours.", "Its runs, timed or not, include those on the perfect crystal, but not any shared ones behind its elements' energies and its competing phases."]}}